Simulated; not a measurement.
{"formula": "ScI3", "space_group": "R-3", "property": "point defect", "of": {"defect": "F on I's site"}, "method": {"name": "HSE06 supercell at one k-point, with the atoms held where r²SCAN+rVV10 left them after a search in PBEsol, and corrected for its size", "program": "VASP 6.6.1, with our DFT code for the band gap and the permittivities, and pydefect 0.10.1 for the correction"}, "notes": ["Charges from +2 to −2 were calculated, in a supercell of 48 atoms whose images lie 12.9 Å apart. There, at one mean-value k-point, away from Γ, VASP relaxed 16 defect structures with PBEsol, and then, with r²SCAN+rVV10, the best at each charge that the defect held. A relaxation stops, often at its first step in the second functional, once it is predicted to gain under 4 meV more in the first or 8 meV in the second, and that gain is counted. One that runs out of steps may have up to 50 meV left. The size correction (after Kumagai and Oba) uses a static permittivity of 5.0 to 10.1 by axis.", "An electron that might trap itself beside it wasn't sought. Only the nearest neighbours are listed, so longer bonds may be left out.", "The remaining notes are on the crystal's structure and ground state.", "The gap of a halide in r²SCAN+rVV10 is typically 25 to 35% too narrow, by our tests.", "With spin–orbit coupling a gap in r²SCAN+rVV10 is usually too narrow, so it needn't be nearer the real one than the gap without."], "caution": "Some of these results are doubtful; see the notes after them.", "structure": {"cell": {"a": 7.173, "c": 20.402}, "sites": [["Sc", "6c", 0, 0, 0.1664], ["I", "18f", 0.0007, 0.3459, 0.4182]], "relaxed_in": "r²SCAN+rVV10", "starting_structure": "a calculated one from the Materials Cloud three-dimensional crystals database, as copied in the data set Massive Atomic Diversity"}, "values": {"host_band_gap_eV": 3.04, "stable_charges": [0], "transition_levels": []}, "ground_state": {"method": "r²SCAN+rVV10", "program": "our DFT code", "energy_above_hull_meV_per_atom": 0, "magnetic_order": "none"}, "notes_on_the_results": {"notes": ["VASP then ran HSE06 on two of the defect's structures and on the perfect cell, with the atoms held. Those are the states that were stable in r²SCAN or might become so, and the hybrid hasn't tested any other charge. The valence-band top is the perfect cell's highest level, moved by r²SCAN's step from its k-point to the true top, and the gap of 3.0 eV is HSE06's by our DFT code. These values leave out spin–orbit coupling, which narrows the ground state's gap by 0.35 eV.", "The defect is neutral at every Fermi level, with no level found in the gap. No positive state was found to be stable in the gap (though the crossing (+2/0) lies only 0.21 eV inside the valence band). No negative state was found to be stable in the gap.", "Counting from the valence-band top, the study from r²SCAN+rVV10's energies, in the same gap, has no level in the gap.", "At a charge of 0, it has 2 Sc at 2.06 Å, where I had 2 Sc at 2.88 Å, and lies 1.1 Å off the site.", "At a charge of +2, HSE06 leaves a force of 0.8 eV/Å, net of any in the perfect cell, on an atom of a localised state that misses being stable by 0.41 eV, so that state might gain up to some tenths of an eV by relaxing.", "HSE06 often makes so wide a gap too narrow, by a few tenths of an eV or, in the widest, by over 2 eV, so levels may lie further from one edge or both than is given, and one just inside the true gap may be missed."], "on_the_method": {"known_error": "This sort of defect wasn't checked systematically, but donors' levels deeper than 0.1 eV were 0.3 eV from measured ones on average, and anion vacancies' 0.5 eV."}}, "run_times": {"this_property": ["Our DFT code, r²SCAN single point, 2 runs (8 atoms): 8 s (50 k-points) and 11 s (162 k-points) on 4 vCPUs (AMD EPYC).", "Our DFT code, r²SCAN single point with band energies, 3 runs (8 atoms, 50 k-points): from 12 s (bands at 19 k-points) to 16 s (bands at 41 k-points) on 4 vCPUs (AMD EPYC), summing to 41 s.", "Our DFT code, HSE06 single point with band energies (8 atoms, 50 k-points, bands at 3 k-points): 2.4 min on 16 vCPUs (Intel Xeon).", "Our DFT code, r²SCAN single point with band energies (8 atoms, 4×4×4 k-mesh, bands at 4 k-points): 8 s on 4 vCPUs (Intel Xeon).", "Our DFT code, r²SCAN DFPT Γ-point phonons, permittivity and Born charges with their ground state (8 atoms, 4×4×4 k-mesh, further k-points of its own for the field's response): 45 s on 16 vCPUs (Intel Xeon).", "pydefect, finite-size charge corrections, 14 runs: 1 to 3 s each on 4 vCPUs (AMD EPYC), summing to 26 s.", "Its runs, timed or not, include those on the perfect crystal, and the semilocal search for the defect's structures."]}}